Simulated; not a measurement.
{"formula": "Ca2Pt4Si3As", "space_group": "P-4m2", "property": "electric field gradients and quadrupole couplings", "method": {"name": "r²SCAN", "program": "dft", "known_error": "In our tests on 74 crystals, 83 quadrupole couplings of various elements lay typically 10% from the measured ones, and within 25% four times in five, though small ones can be far off."}, "notes": ["The gradients are for atoms at rest. Vzz is the tensor's principal value of largest size. A coupling is the size of eQVzz/h, for the isotope's tabulated quadrupole moment Q (Stone, IAEA, INDC(NDS)-0833, 2021). A site's number counts its element's sites in the structure's order.", "Spin–orbit coupling is left out, which can move the gradients at and beside Pt. In our tests it moved some heavy elements' by next to nothing, and Bi's in Bi₂Se₃ by over half."], "caution": "Some of these results are doubtful; see the notes after them.", "structure": {"cell": {"a": 4.294, "c": 9.727}, "sites": [["Ca", "2g", 0, 0.5, 0.2532], ["Pt", "1a", 0, 0, 0], ["Pt", "1b", 0.5, 0.5, 0], ["Pt", "2g", 0, 0.5, 0.6306], ["Si", "1c", 0.5, 0.5, 0.5], ["Si", "2g", 0, 0.5, 0.876], ["As", "1d", 0, 0, 0.5]], "relaxed_in": "r²SCAN", "starting_structure": "a calculated one from the Alexandria database"}, "values": {"sites": {"Ca": {"Vzz_1e21_V_per_m2": 1.03, "asymmetry": 0.8, "isotope": "43Ca", "quadrupole_coupling_size_MHz": 1.01, "highest_NQR_line_MHz": 0.202}, "Pt1": {"Vzz_1e21_V_per_m2": null}, "Pt2": {"Vzz_1e21_V_per_m2": null}, "Pt3": {"Vzz_1e21_V_per_m2": null}, "Si1": {"Vzz_1e21_V_per_m2": -3.75, "asymmetry": 0.0}, "Si2": {"Vzz_1e21_V_per_m2": -1.31, "asymmetry": 0.0}, "As": {"Vzz_1e21_V_per_m2": -9.54, "asymmetry": 0.0, "Vzz_axis": "along c", "isotope": "75As", "quadrupole_coupling_size_MHz": 71.7, "highest_NQR_line_MHz": 35.9}}}, "ground_state": {"method": "r²SCAN", "program": "dft", "energy_above_hull_meV_per_atom": 62, "magnetic_order": "none"}, "notes_on_the_results": {"notes": ["In 10²¹ V/m², Vzz comes out as +8.64 (asymmetry 0.00) at Pt1, +9.77 (asymmetry 0.00) at Pt2 and −6.57 (asymmetry 0.38) at Pt3. That isn't given as a value, since it's what is left of large parts that cancel, on which our codes have disagreed.", "By Löwdin's projections, As's p orbital along the axis of Vzz holds 1.30 electrons, and the two across it 1.13 each on average. These counts move charge from anions to cations, so they compare only between sites with like neighbours, and to about 0.03 electron. In our tests an imbalance of under 0.2 electron followed the gradient poorly.", "At Ca, Si1 and Si2, a coarser mesh of k-points may change the gradient by up to a quarter, or by 0.04 × 10²¹ V/m² where it is small."]}, "run_times": {"this_property": ["r²SCAN single point with electric field gradients (10 atoms, 2,250 k-points): 22 s on 16 vCPUs (AMD EPYC).", "r²SCAN single point with electric field gradients (10 atoms, 1,024 k-points): 41 s on 4 vCPUs (AMD EPYC).", "r²SCAN single point (10 atoms, 486 k-points): 34 s on 4 vCPUs (AMD EPYC).", "Together these used 11 vCPU-minutes."]}}